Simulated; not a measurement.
{"formula": "AgNi(CO3)2", "space_group": "C2/c", "property": "refractive index and optical absorption", "method": {"name": "r²SCAN+U by independent particles, moved to HSE06's gap, without excitons, local fields, phonons or spin–orbit coupling", "program": "dft", "known_error": "We have no test on magnets, and in our tests on 54 other crystals with direct gaps over 1.2 eV, it missed the refractive index measured below the gap by 3% on average."}, "notes": ["HSE06 can hold up moments and open a false gap in a compound that is really a metal, as many with one d electron or a mixed valence are.", "The onsets share the error of HSE06's gap. In our tests on 44 magnetic insulators of 3d metals, HSE06 missed the measured gap, mostly an edge of absorption, by 0.7 eV on average, and was usually too wide.", "The remaining notes are on the crystal's structure and ground state.", "r²SCAN+U can choose the wrong magnetic order, or give one to a crystal that really has none."], "caution": "Some of these results are doubtful; see the notes after them.", "values": {"refractive_index_at_long_wavelengths": 2.24, "electronic_permittivity": 5.01, "refractive_index_at_589_nm": 2.25, "refractive_index_at_589_nm_by_polarisation": {"at 16° from c": 1.63, "at 32° from a": 2.51, "along b": 2.67}, "birefringence_at_long_wavelengths": 0.657, "birefringence_at_589_nm": 1.041, "abbe_number": null, "onset_of_direct_absorption_at_1_per_μm_eV": 1.83, "onset_above_band_gap_eV": 0.08, "onset_of_direct_absorption_at_10_per_μm_eV": 1.85, "direct_absorption_at_589_nm_per_μm": 15, "efficiency_of_an_ideal_solar_cell_0.5_μm_thick_by_direct_absorption_percent": 25.2}, "structure": {"cell": {"a": 7.752, "b": 9.583, "c": 5.886, "beta": 105.93}, "sites": [["Ag", "4e", 0, 0.1214, 0.25], ["Ni", "4e", 0, 0.5891, 0.25], ["C", "8f", 0.2448, 0.1501, 0.7518], ["O", "8f", 0.1181, 0.4148, 0.1156], ["O", "8f", 0.1285, 0.0758, 0.6067], ["O", "8f", 0.2259, 0.2824, 0.7582]], "relaxed_in": "r²SCAN+U (U = 2.4 eV on Ni)", "starting_structure": "a calculated one from the Alexandria database"}, "ground_state": {"method": "r²SCAN+U", "program": "dft", "energy_above_hull_meV_per_atom": 82, "magnetic_order": "antiferromagnetic"}, "notes_on_the_results": {"notes": ["Every transition is moved up by 1.29 eV, which makes the least direct gap 1.83 eV, as in HSE06. The band gap in HSE06 is 1.76 eV, and without phonons nothing is absorbed between the two.", "The transition across r²SCAN+U's least direct gap is weak: its Kane energy 2|p|²/m is 0.07 eV, as a mean over polarisations. No transition at that point up to 3.0 eV higher has a mean Kane energy of 1 eV. But absorption is strong just above that gap, so the transition across the least direct gap doesn't describe the edge.", "The polarisations' onsets lie close together: their spread, from where one reaches 1 per μm to where all do, is 0.03 eV.", "Up to 9 eV, the mean ε₂, smoothed, has peaks of 4.7 at 2.0 eV, 5.2 at 2.5 eV, 3.7 at 3.4 eV and 1.1 at 6.0 eV.", "Light of 589 nm lies above the direct gap, so the index there is the real part of a complex one, which we haven't tested and which can change fast with the wavelength. The mean index doesn't rise from 656 nm to 486, where it is 3.23 and 2.03, so it has no Abbe number.", "Sunlight (AM1.5G) offers 20.9 mA/cm² above the band gap of 1.76 eV, of which a film 500 nm thick on a mirror, with no reflection at its front, absorbs 18.8 by direct transitions. With only the radiative loss of a perfect absorber with that gap, a film's efficiency would be 25.2%. That is as uncertain as the absorption near the edge.", "The shift exceeds the gap that it corrects, so the strength of the absorption near the edge is uncertain. Where that absorption is strong, the index is uncertain too, even at long wavelengths. In a magnet one shift for all transitions is crude, and those within an ion's own shell, which colour many such crystals, are missing.", "The remaining notes are on the crystal's structure and ground state.", "The crystal has moments on Ag, which has no U, and in our tests on such compounds the gap in r²SCAN+U was typically a third of HSE06's."]}, "run_times": {"this_property": ["HSE06 single point with band energies (40 atoms, 20 k-points, bands at 10 k-points, spin-polarised): 2.9 min on 16 vCPUs (AMD EPYC).", "r²SCAN+U single point with independent-particle optics, 2 runs (40 atoms, 90 k-points, spin-polarised): 85 s (1 k-point for the optics, 69 empty bands) and 36 min (120 empty bands) on 16 vCPUs (AMD EPYC).", "Together these used 11 vCPU-hours."]}}